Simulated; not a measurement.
{"formula": "TiS2", "space_group": "P6_3/mmc", "property": "band gap", "method": {"name": "HSE06, without phonons or spin–orbit coupling, but for the values that name the coupling", "program": "dft"}, "structure": {"cell": {"a": 3.411, "c": 12.595}, "sites": [["Ti", "2a", 0, 0, 0], ["S", "4f", "1/3", "2/3", 0.1115]], "relaxed_in": "r²SCAN+rVV10", "starting_structure": "a calculated one from the Alexandria database"}, "values": {"band_gap_eV": 0.59, "gap_type": "indirect", "valence_top_at": "Γ", "conduction_bottom_at": "M", "least_direct_gap_eV": 1.15, "least_direct_gap_at": "Γ", "band_gap_with_spin_orbit_eV": 0.55}, "measured": ["Measured on TiS2 (P-3m1): band gap 0.3 eV (give or take 0.1, an indirect gap, at an unstated temperature, by angle-resolved photoemission, on a nearly stoichiometric sample).", "Measured on TiS2 (1T, P-3m1): band gap 0.17 eV.", "Measured on TiS2 (C6, P-3m1): optical gap 0.7 eV (298 K, Ti1+xS2, x near 0)."], "ground_state": {"method": "r²SCAN+rVV10", "program": "dft", "energy_above_hull_meV_per_atom": 27, "band_gap_eV": 0.11, "magnetic_order": "none"}, "notes_on_the_results": {"notes": ["The gap with spin–orbit coupling is HSE06's, less the 0.04 eV that the coupling takes from the gap in r²SCAN on this structure.", "The remaining notes are on the crystal's structure and ground state.", "The crystal lies 27 meV per atom above another structure of this formula, one from the Materials Project in space group P-3m1."], "on_the_method": {"known_error": "In our tests on 27 semiconductors to which it gave under 1 eV, HSE06 missed the measured gap by 0.2 eV on average."}}, "run_times": {"this_property": ["HSE06 single point with band energies (6 atoms, 192 k-points, bands at 3 k-points): 17 s on 16 vCPUs (AMD EPYC).", "HSE06 single point (6 atoms, 192 k-points): 19 s on 16 vCPUs (AMD EPYC).", "r²SCAN single point, 2 runs (6 atoms): 4 s (98 k-points) and 6 s (363 k-points) on 4 vCPUs (AMD EPYC).", "r²SCAN single point with band energies, 2 runs (6 atoms, 243 k-points): 6 s (bands at 8 k-points) and 7 s (bands at 109 k-points) on 4 vCPUs (AMD EPYC).", "r²SCAN+SOC single point with band energies (6 atoms, 192 k-points, with a search for the band edges over many further k-points): 6 s on 16 vCPUs (AMD EPYC).", "Together these used 13 vCPU-minutes.", "Of these, the runs added for a study of the band edges with spin–orbit coupling (methods run: r²SCAN, r²SCAN+SOC) used 3.1 vCPU-minutes.", "A calculation may also rest on runs that weren't added for it."]}}